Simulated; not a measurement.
{"fragment": "CCHCHCHC", "formula": "C5H3", "face": "hexagonal MoSi₂(10-11)", "about": "Part of a network of reactions for the thermal atomic layer deposition of MoSi2 on itself. The slab was cut from the crystal at rev-vdW-DF2's lattice (a = 4.612, c = 6.600 Å), and is 6.8 Å thick, with its lowest 45% of atoms held and Si outermost. In rev-vdW-DF2 it had the lowest surface energy, by only 0.7%, of 24 endings of 6 low-index faces that aren't polar, each in its smallest cell, at chemical potentials midway between those of the film's equilibria with its two neighbouring solids. In rev-vdW-DF2's tests of this slab with Cl, CO and an adatom, a finer k-mesh than the energies' moved an energy of adsorption by up to 0.02 eV (1.5%), a wider cell (where the site was the same) by 0.02 eV (1.3%), and more held layers by 0.03 eV (2.0%), where the percentages are of those energies' mean size. The solid MoSi2 of a cycle's reactions is the usual form, against which this one's static energy is +0.028 eV an atom in rev-vdW-DF2. The film is taken to be this form of the crystal, though it may grow in another, or be amorphous.", "method": "Plane-wave PAW DFT. rev-vdW-DF2 made the structures and vibrations, from starts that learned potentials proposed, and r²SCAN+rVV10, optB88-vdW and RPBE are single points on those structures. optB88-vdW is close kin to rev-vdW-DF2, so their agreement shows little, and RPBE has no dispersion, so it binds large fragments too weakly. A star marks what is adsorbed. Each fragment is alone in its cell on a clean face, where a film that grows is crowded and rough. Energies are electronic, with no zero-point energy unless they say so. The slab is Mo18Si42, with its lowest 27 atoms held, in a cell of 1.07 nm² by 22.5 Å, with a dipole correction. Its k-mesh is 2×2 shifted for structures and 3×3 for energies, which are extrapolated from a Gaussian smearing of 0.2 eV. Each energy had a search for lower electronic states. rev-vdW-DF2's also tested for a magnet, and the other methods have spin only where it found one. Free molecules and solids were relaxed in rev-vdW-DF2 too, in cells and meshes of their own, and each method has one cutoff for them and the slab. Atoms count as bonded within 1.22 times the sum of their covalent radii plus 0.1 Å, and hollows of different stacking aren't told apart. Wavenumbers are with the slab held still, so by the reduced mass the stretch of a bond to one of its atoms is too low, by up to about half where that atom is much the lighter.", "search": "The learned potential PET-MAD relaxed 112 starts, which were made by docking it at random sites. It then tried 96 changes to the lowest. Another learned potential relaxed 144 more starts. DFT relaxed 2 of the proposed structures.", "known_errors": ["Against 9 binding energies of H, O and small molecules on Ru, Rh and Ir, derived from measurements, the mean absolute error was 0.33 eV (29% of the mean size) in rev-vdW-DF2, 0.49 (43%) in r²SCAN+rVV10, 0.33 (29%) in optB88-vdW and 0.29 (25%) in RPBE. In rev-vdW-DF2, all of them were too strong. RPBE's error is mostly that of NH₃ and two alkanes, which it binds too weakly or not at all. In rev-vdW-DF2, 7 differences between them of over 0.2 eV (0.61 on average) were 25% off, and 100% had the right sign. So rev-vdW-DF2 missed our pass mark (0.2 eV and 25%, with differences under 50% off and 85% right in sign). Trends between faces are barely tested. No measured case had a halogen, a precursor or a large ligand, or was on Mo or a compound.", "A random 75 early fragments were searched again, about three times as hard and from another seed. In rev-vdW-DF2 that found a state over 0.1 eV lower (3% of a mean formation energy) in 6 of them, by at most 0.8 eV. The larger ones among them had had about 50 to 65 starts on PET-MAD, where later ones have 112."], "first_starts_that_became_something_else_on_PET-MAD": {"cyclo[CCH(CHC)CH]*": 5, "CHCCHCHC*": 3, "cyclo[CCCHCHCH]*": 2}, "formation_energy_eV": {"reaction": "5 CH4(g) → CCHCHCHC* + 8.5 H2(g)", "rev-vdW-DF2": 5.71, "r²SCAN+rVV10": 6.42, "optB88-vdW": 5.6, "RPBE": 7.14, "range": "1.54 eV, 25% of their mean size (0.82 eV without RPBE)", "signs": "agree"}, "in_rev-vdW-DF2": {"bonded": "C to 2 Si; C to 1 Mo and 2 Si", "bonds_to_the_slab_Å": {"C1–Si(s)": [1.83, 1.88], "C8–Si(s)": [1.88, 1.88], "C8–Mo(s)": [2.36]}, "own_bonds_Å": {"C1–C2": 1.39, "C2–H3": 1.1, "C2–C4": 1.41, "C4–H5": 1.09, "C4–C6": 1.41, "C6–H7": 1.1, "C6–C8": 1.42}, "bader_charge_e": -2.93, "bader_charges_e": {"C1": -1.48, "C2": 0.01, "H3": 0.03, "C4": -0.01, "H5": 0.03, "C6": -0.02, "H7": 0.04, "C8": -1.51}, "work_function_eV": {"clean": 5.07, "with_it": 4.64}, "d_band_centre_of_the_bonded_atoms_when_clean_eV": -0.1, "largest_move_of_a_slab_atom_Å": 0.42, "wavenumbers_cm-1": "82 171 231 305 377 391 448 521 614 712 736 877 898 928 997 1146 1215 1253 1346 1439 1478 3004 3009 3080", "poses_and_their_eV_above_it_on_the_structures_mesh": [["C to 2 Si; C to 1 Mo and 2 Si", 0.0], ["C to 1 Mo and 2 Si (×2)", 0.06]], "structure_Å": "C1 0.00 0.00 1.19; C2 -0.51 -0.74 2.25; H3 -1.33 -0.30 2.85; C4 -0.17 -2.07 2.54; H5 -0.68 -2.56 3.37; C6 0.65 -2.88 1.73; H7 0.71 -3.94 2.01; C8 1.45 -2.45 0.64; Si(s) -0.73 1.14 -0.04; Si(s) 1.48 -0.61 0.21; Mo(s) 0.06 -2.87 -1.23; Si(s) 2.51 -3.48 -0.51"}, "run_times": ["a search for a fragment's poses with the learned potential PET-MAD (68 atoms): 599 s on 16 vCPUs (Intel Xeon).", "relaxations with a learned potential, and not DFT (68 atoms): 27 s on one shared H100.", "rev-vdW-DF2 relaxation of a slab, 3 runs (60 to 68 atoms): 35 to 264 s each on 16 vCPUs (AMD EPYC, Intel Xeon).", "rev-vdW-DF2 single point on a slab, with a search for lower electronic states, 4 runs (60 to 68 atoms): 17 to 444 s each on 16 vCPUs (AMD EPYC, Intel Xeon).", "r²SCAN+rVV10 single point on a slab, with a search for lower electronic states, 2 runs (60 to 68 atoms): 61 to 113 s each on 16 vCPUs (AMD EPYC).", "optB88-vdW single point on a slab, with a search for lower electronic states, 2 runs (60 to 68 atoms): 62 to 101 s each on 16 vCPUs (Intel Xeon).", "RPBE single point on a slab, with a search for lower electronic states, 2 runs (60 to 68 atoms): 34 to 63 s each on 16 vCPUs (Intel Xeon).", "rev-vdW-DF2 force constants of an adsorbate by finite differences in the DFT code, 2 runs (68 atoms): 212 to 404 s each on 16 vCPUs (AMD EPYC, Intel Xeon)."]}